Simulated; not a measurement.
{"formula": "ScInSe2", "space_group": "R3m", "property": "point defect", "of": {"defect": "interstitial Sc"}, "method": {"name": "HSE06 supercell at one k-point, with the atoms held where r²SCAN+rVV10 left them after a search in PBEsol, and corrected for its size", "program": "VASP 6.6.1, with our DFT code for the band gap and the permittivities, and pydefect 0.10.1 for the correction", "known_error": "This sort of defect wasn't checked systematically, but donors' levels deeper than 0.1 eV were 0.3 eV from measured ones on average, and anion vacancies' 0.5 eV; those tests had no host whose gap r²SCAN closes."}, "notes": ["VASP then ran HSE06 on one of the defect's structures and on the perfect cell, with the atoms held. Those are the states that were stable in r²SCAN or might become so, with any other spin that lay lowest in PBEsol but that neither of the two could hold, and the hybrid hasn't tested any other charge. The valence-band top is the perfect cell's highest level, moved by r²SCAN's step from its k-point to the true top, and the gap of 0.4 eV is HSE06's by our DFT code.", "Only its likeliest places were calculated, so a lower one may have been missed. Only the nearest neighbours are listed, so longer bonds may be left out.", "A shallow level's depth isn't the hybrid's own, since the model takes its mass and permittivity from the study in r²SCAN."], "caution": "Some of these results are doubtful; see the notes after them.", "structure": {"cell": {"a": 3.869, "c": 23.192}, "sites": [["Sc", "3a", 0, 0, 0], ["In", "3a", 0, 0, 0.168], ["Se", "3a", 0, 0, 0.3999], ["Se", "3a", 0, 0, 0.6007]], "relaxed_in": "r²SCAN+rVV10", "starting_structure": "a calculated one from the Alexandria database"}, "values": {"host_band_gap_eV": 0.4, "stable_charges": [1, 0], "further_charges_may_be_stable": true, "transition_levels": [{"charges": "+1/0", "above_valence_band_eV": 0.4, "below_conduction_band_eV": 0.0, "kind": "shallow donor"}]}, "ground_state": {"method": "r²SCAN+rVV10", "program": "our DFT code", "energy_above_hull_meV_per_atom": 46, "magnetic_order": "none"}, "notes_on_the_results": {"notes": ["Charges from +3 to +1 were calculated, in a supercell of 48 atoms whose images lie 11.2 Å apart. There, at one mean-value k-point, away from Γ, VASP relaxed ten defect structures with PBEsol, and then, with r²SCAN+rVV10, the best at each charge that the defect held. A relaxation stops, often at its first step in the second functional, once it is predicted to gain under 4 meV more in the first or 8 meV in the second, and that gain is counted. One that runs out of steps may have up to 50 meV left. The size correction (after Kumagai and Oba) uses a static permittivity of 31 to 83 by axis. That permittivity may not be converged.", "As the Fermi level rises through the gap, the defect's charge goes from +1 to 0. (+1/0) is shallow: no supercell had that charge, and a hydrogen-like model with a calculated band mass of 0.38 free-electron masses binds it by under 0.01 eV. No negative state was found to be stable in the gap.", "Counting from the valence-band top, the study from r²SCAN+rVV10's energies, in the same gap, has (+1/0) shallow, under 0.01 eV from the conduction-band bottom by a hydrogen-like model.", "At a charge of +1, it has 3 Se at 2.70 to 3.15 Å and 3 In at 2.97 to 3.12 Å, and 2 In atoms have moved 0.9 to 1.1 Å away from it.", "Where Sc has a partly filled d or f shell, its levels are less sure, since its structures and spins come from semilocal functionals, and a hybrid too can misplace such a shell. No run was made at a charge of 0, so a deeper state there isn't ruled out. No run was made at a negative charge, since the search stops where PBEsol shows no level of the defect's own for more electrons, so such a state isn't ruled out.", "The remaining notes are on the crystal's structure and ground state.", "Another structure of this formula, one built by analogy with a form of TlScSe₂, in space group R-3m, lies 10 meV per atom below the crystal.", "In r²SCAN+rVV10, a gap as narrow as this crystal's is often half the real one, or less."]}, "run_times": {"this_property": ["Our DFT code, r²SCAN single point, 3 runs (4 atoms): from 7 s (100 k-points) to 36 s (2,646 k-points) on 4 vCPUs (AMD EPYC), summing to 52 s.", "Our DFT code, r²SCAN single point with band energies, 3 runs (4 atoms, 256 k-points): from 11 s (bands at 19 k-points) to 20 s (bands at 151 k-points) on 4 vCPUs (AMD EPYC), summing to 43 s.", "Our DFT code, HSE06 single point with band energies (4 atoms, 196 k-points, bands at 2 k-points): 53 s on 16 vCPUs (AMD EPYC).", "Our DFT code, r²SCAN single point with band energies (4 atoms, 256 k-points, bands at 4 k-points): 7 s on 4 vCPUs (AMD EPYC).", "Our DFT code, r²SCAN DFPT Γ-point phonons, permittivity and Born charges with their ground state (4 atoms, 256 k-points, 500-point k-mesh for the density and further k-points of its own for the field's response): 35 s on 16 vCPUs (AMD EPYC).", "Our DFT code, r²SCAN DFPT Γ-point phonons with their ground state (4 atoms, 1,323 k-points): 27 s on 16 vCPUs (AMD EPYC).", "pydefect, finite-size charge corrections, 14 runs: 2 to 4 s each on 4 vCPUs, summing to 37 s.", "Its runs, timed or not, include those on the perfect crystal, and the semilocal search for the defect's structures."]}}